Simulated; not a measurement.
{"subject": "Diffusion of Br along the Σ5 (210)[001] symmetric tilt boundary of Rh (fcc)", "series": ["Solutes and the host's own atoms diffusing along the Σ5 (210)[001] symmetric tilt boundary of Rh (fcc), in which the moving element changes", "Diffusion of Br along grain boundaries of Rh (fcc), in which the boundary changes", "Diffusion of Br along the Σ5 (210)[001] symmetric tilt boundary of metals, in which the host changes"], "method": "Plane-wave PAW r²SCAN, at a cutoff of 450 eV, with no spin–orbit coupling, zero-point energy, tunnelling or entropy. The periodic cell has 150 sites and one defect, 8.5 Å from its images. Its size is fixed, as are the atoms at its second boundary, 13.1 Å away. The perfect crystal's cell has 108 sites, and meshes that are about as dense. A learned potential proposed the defect's forms and the hops between them, some of several atoms at once, within about 4.5 Å of the boundary. An optimiser of ours then relaxed on r²SCAN's forces the forms that might be lowest, and the forms and saddles of the lowest routes, aiming at 0.03 eV/Å, on 5 k-points and with a Gaussian smearing of 0.25 eV. Those runs had no spin. It passed by those of the host's hops that the potential, corrected by the case's DFT results, put about 0.3 eV or more under their route's top. Hops in which atoms pass from site to site in a ring round the cell were left out. Each relaxed hop was traced from end to end, in steps that move no atom by more than about 1 Å, so a short one may have no points but its ends and its top. No frequencies were calculated. Each energy is a single point on 25 k-points, with a search for lower electronic states, extrapolated from a smearing of 0.15 eV. There the program solves a few k-points and interpolates to the rest, and the search's trials take a coarser mesh. The other methods are such single points on r²SCAN's deciding structures, on 25 k-points, scaled to their own volume of Rh: PBEsol (360 eV, lengths × 0.9943) and RPBE (360 eV, lengths × 1.0142). Lengths, charges and moments are r²SCAN's. A route is a chain of hops that carries Br on without end, at least partly along the named direction, and its migration barrier is its highest point over that defect's lowest form. A guest and its vacancy or extra atom travel together, within about half the cell's width, so routes on which they part are left out. Each activation energy counts from the lowest state in its own cell, so where the boundary binds the mover it can have a higher one than the crystal and still carry more. An activation energy adds the cost of forming that defect from the lowest state of Br in the same cell, with the host's atoms taken from or given to the perfect crystal.", "known_errors": "In random cases without a gap, a second search, twice as hard and on another potential, changed the easiest direction's value by 0.03 eV on average (2% of the mean value), and by over 0.1 eV in 4 of 32, and the other direction's by 0.02 eV on average (1% of the mean value), and by over 0.1 eV in 3 of 32. In tests, mostly of metals' grain boundaries, a new search in a cell of about twice the area changed the easiest direction's value by 0.15 eV on average (8% of the mean value), and by over 0.1 eV in 7 of 12, and the other direction's by 0.13 eV on average (6% of the mean value), and by over 0.1 eV in 3 of 11. One ordered boundary or interface at 0 K isn't a real one, which is more disordered and has many routes.", "lab_check": "This sort missed its lab check, of activation energies in metals. Differences between guests in one metal were off by 0.41 eV, or 148% of their measured size. Differences between metals' self-diffusion were off by 0.50 eV, or 54% of their measured size. Most guests' measurements are of the triple product, which includes segregation, and were compared with the route's top over the guest in the perfect crystal. The median of three of our higher-energy boundaries stood for a polycrystal. Each was taken in its easiest direction, though a real polycrystal needs the harder ones too.", "clean_boundary": {"method": "r²SCAN", "crystal": "fcc", "sigma": 5, "disorientation_deg": 36.87, "energy_J_m2": 1.457, "excess_volume_A": 0.38, "work_of_separation_J_m2": 4.15, "roomiest_hole_radius_A": 2.2, "roomiest_hole_radius_in_the_bulk_A": 1.9, "repeat_in_coincidence_cells": 1, "found_by": "A search of 1,798 trials on interatomic potentials, ranked by the learned PET-MAD, varied the grains' slide, the boundary's number of atoms and its repeat, at the crystal's composition. r²SCAN relaxed the lowest candidates, and this is the lowest of those that ended soundly, or the simplest that ties with it."}, "doubts": ["Some of these results are doubtful; see the notes after them."], "in_the_perfect_crystal": [{"defect": "Br on a site", "searched": {"PET-MAD": {"starts": 5, "forms": 1}, "r²SCAN": {"forms": 1}}, "forms": [{"form": "A", "Br": {"neighbours_A": {"Rh": [2.59, 2.6, 2.62, 2.63, 2.72, 2.74, 2.77, 2.78, 2.87, 2.88, 2.9, 2.91]}, "next_atom_beyond_those_A": 3.59, "Voronoi_volume_A3": 14.6, "from_the_nearest_Rh_site_A": 0.21, "Bader_charge_e": -0.16}, "over_the_lowest_form_eV": {"r²SCAN": 0.0}}], "lowest_form_over_the_lowest_state_of_Br_here_eV": {"r²SCAN": 0.0, "PBEsol": 0.0, "RPBE": 0.0}}, {"defect": "Br in place of Rh, with one Rh vacancy", "searched": {"PET-MAD": {"starts": 20, "forms": 5, "paths": 10}, "r²SCAN": {"forms": 2, "paths": 2, "further_tops_looked_at": 1}}, "forms": [{"form": "A", "Br": {"neighbours_A": {"Rh": [2.46, 2.46, 2.46, 2.47]}, "next_atom_beyond_those_A": 2.85, "Voronoi_volume_A3": 17.0, "from_the_nearest_Rh_site_A": 0.76, "Bader_charge_e": -0.17}, "emptiest_Rh_site_before_it_was_emptied": {"neighbours_A": {"Rh": [2.69, 2.69, 2.69, 2.69, 2.69, 2.69, 2.69, 2.69, 2.69, 2.69, 2.69, 2.69]}, "next_atom_beyond_those_A": 3.8, "Voronoi_volume_A3": 13.7}, "nearest_atom_to_that_site_now_A": 1.93, "Br_to_that_A": 1.93, "over_the_lowest_form_eV": {"r²SCAN": 0.0}}, {"form": "B", "Br": {"neighbours_A": {"Rh": [2.57, 2.57, 2.6, 2.61, 2.75, 2.75, 2.76, 2.76, 2.93, 2.94, 2.94, 2.94]}, "next_atom_beyond_those_A": 3.53, "Voronoi_volume_A3": 14.7, "from_the_nearest_Rh_site_A": 0.28, "Bader_charge_e": -0.17}, "emptiest_Rh_site_before_it_was_emptied": {"neighbours_A": {"Rh": [2.69, 2.69, 2.69, 2.69, 2.69, 2.69, 2.69, 2.69, 2.69, 2.69, 2.69, 2.69]}, "next_atom_beyond_those_A": 3.8, "Voronoi_volume_A3": 13.7}, "nearest_atom_to_that_site_now_A": 2.58, "Br_to_that_A": 4.43, "over_the_lowest_form_eV": {"r²SCAN": 1.02}}], "lowest_form_over_the_lowest_state_of_Br_here_eV": {"r²SCAN": 0.7, "PBEsol": 1.06, "RPBE": 0.72}, "main_hops": [{"hop": 1, "between_forms": ["A", "A"], "atoms_that_move_A": [["Br", 1.16]], "Br_at_the_top": {"neighbours_A": {"Rh": [2.42, 2.42, 2.42, 2.42]}, "next_atom_beyond_those_A": 3.04, "Voronoi_volume_A3": 17.6, "Bader_charge_e": -0.19}, "top_over_its_two_ends_eV": {"r²SCAN": [0.11, 0.11]}, "top_over_the_lowest_form_eV": {"r²SCAN": 0.11}}, {"hop": 2, "between_forms": ["A", "B"], "atoms_that_move_A": [["Rh", 2.56]], "Rh_at_the_top": {"neighbours_A": {"Rh": [2.43, 2.46, 2.48, 2.51, 2.78, 2.89, 2.97, 3.06], "Br": [2.99]}, "next_atom_beyond_those_A": 3.4, "Voronoi_volume_A3": 16.8, "Bader_charge_e": 0.08}, "top_over_its_two_ends_eV": {"r²SCAN": [2.19, 1.17]}, "top_over_the_lowest_form_eV": {"r²SCAN": 2.19}}], "lowest_route_in_any_direction": {"hops_in_a_repeat": 7, "repeat_A": 2.69, "highest_hop": 2, "migration_barrier_eV": {"r²SCAN": 2.19, "PBEsol": 2.26, "RPBE": 2.0}}}, {"defect": "Br as an interstitial, or on a site beside an interstitial Rh atom", "not_calculated": "The learned potential put this defect's forms, and any routes that it found, over 1 eV above another's."}], "at_the_boundary": [{"defect": "Br on a site", "searched": {"PET-MAD": {"starts": 27, "forms": 12}, "r²SCAN": {"forms": 3}}, "forms": [{"form": "A", "Br": {"height_A": 1.25, "neighbours_A": {"Rh": [2.38, 2.55, 2.55, 2.56, 2.7, 2.7, 2.72, 2.91, 3.15, 3.15]}, "next_atom_beyond_those_A": 3.52, "Voronoi_volume_A3": 15.4, "from_the_nearest_Rh_site_A": 0.28, "Bader_charge_e": -0.2}, "over_the_lowest_form_eV": {"r²SCAN": 0.0}}, {"form": "B", "Br": {"height_A": 1.21, "neighbours_A": {"Rh": [2.38, 2.58, 2.59, 2.61, 2.62, 2.67, 2.71, 2.97, 3.0, 3.04]}, "next_atom_beyond_those_A": 3.57, "Voronoi_volume_A3": 15.2, "from_the_nearest_Rh_site_A": 0.07, "Bader_charge_e": -0.21}, "over_the_lowest_form_eV": {"r²SCAN": 0.03}}, {"form": "C", "Br": {"height_A": 0.03, "neighbours_A": {"Rh": [2.54, 2.56, 2.6, 2.6]}, "next_atom_beyond_those_A": 2.91, "Voronoi_volume_A3": 17.3, "from_the_nearest_Rh_site_A": 0.48, "Bader_charge_e": -0.22}, "over_the_lowest_form_eV": {"r²SCAN": 0.08}}], "lowest_form_over_the_lowest_state_of_Br_here_eV": {"r²SCAN": 0.0, "PBEsol": 0.0, "RPBE": 0.0}}, {"defect": "Br in place of Rh, with one Rh vacancy", "searched": {"PET-MAD": {"starts": 252, "forms": 214, "paths": 669}, "r²SCAN": {"forms": 22, "paths": 16, "further_tops_looked_at": 19}}, "forms": [{"form": "A", "Br": {"height_A": 0.05, "neighbours_A": {"Rh": [2.52, 2.56, 2.56, 2.6]}, "next_atom_beyond_those_A": 3.27, "Voronoi_volume_A3": 19.9, "from_the_nearest_Rh_site_A": 1.39, "Bader_charge_e": -0.2}, "emptiest_Rh_site_before_it_was_emptied": {"height_A": 1.15, "neighbours_A": {"Rh": [2.37, 2.58, 2.58, 2.6, 2.6, 2.65, 2.65, 2.78, 2.78, 2.85]}, "next_atom_beyond_those_A": 3.63, "Voronoi_volume_A3": 14.3}, "nearest_atom_to_that_site_now_A": 1.43, "Br_to_that_A": 1.43, "over_the_lowest_form_eV": {"r²SCAN": 0.0}}, {"form": "B", "Br": {"height_A": 1.19, "neighbours_A": {"Rh": [2.5, 2.5, 2.51, 2.52, 2.53]}, "next_atom_beyond_those_A": 3.25, "Voronoi_volume_A3": 18.5, "from_the_nearest_Rh_site_A": 1.25, "Bader_charge_e": -0.23}, "emptiest_Rh_site_before_it_was_emptied": {"height_A": 1.87, "neighbours_A": {"Rh": [2.61, 2.64, 2.64, 2.7, 2.71, 2.71, 2.73, 2.74, 2.74, 2.76, 2.76]}, "next_atom_beyond_those_A": 3.66, "Voronoi_volume_A3": 15.0}, "nearest_atom_to_that_site_now_A": 1.45, "Br_to_that_A": 1.45, "over_the_lowest_form_eV": {"r²SCAN": 0.33}}, {"form": "C", "Br": {"height_A": 1.26, "neighbours_A": {"Rh": [2.46, 2.47, 2.47, 2.47, 2.67]}, "next_atom_beyond_those_A": 3.04, "Voronoi_volume_A3": 17.4, "from_the_nearest_Rh_site_A": 0.77, "Bader_charge_e": -0.2}, "emptiest_Rh_site_before_it_was_emptied": {"height_A": 2.7, "neighbours_A": {"Rh": [2.58, 2.58, 2.67, 2.67, 2.68, 2.69, 2.71, 2.71, 2.71, 2.71, 2.71, 2.86]}, "next_atom_beyond_those_A": 3.77, "Voronoi_volume_A3": 13.7}, "nearest_atom_to_that_site_now_A": 1.95, "Br_to_that_A": 1.95, "over_the_lowest_form_eV": {"r²SCAN": 0.46}}, {"form": "D", "Br": {"height_A": 1.15, "neighbours_A": {"Rh": [2.45, 2.47, 2.49, 2.51, 2.53, 2.69]}, "next_atom_beyond_those_A": 3.04, "Voronoi_volume_A3": 16.0, "from_the_nearest_Rh_site_A": 0.92, "Bader_charge_e": -0.21}, "emptiest_Rh_site_before_it_was_emptied": {"height_A": 1.15, "neighbours_A": {"Rh": [2.37, 2.58, 2.58, 2.6, 2.6, 2.65, 2.65, 2.78, 2.78, 2.85]}, "next_atom_beyond_those_A": 3.63, "Voronoi_volume_A3": 14.3}, "nearest_atom_to_that_site_now_A": 1.69, "Br_to_that_A": 3.86, "host_atoms_well_off_their_sites": 1, "over_the_lowest_form_eV": {"r²SCAN": 0.87}}, {"form": "E", "Br": {"height_A": 0.65, "neighbours_A": {"Rh": [2.49, 2.5, 2.51, 2.72]}, "next_atom_beyond_those_A": 3.01, "Voronoi_volume_A3": 19.9, "from_the_nearest_Rh_site_A": 1.34, "Bader_charge_e": -0.22}, "emptiest_Rh_site_before_it_was_emptied": {"height_A": 0.03, "neighbours_A": {"Rh": [2.76, 2.76, 2.77, 2.77, 2.78, 2.78, 2.79, 2.83, 2.83, 2.85, 2.86, 2.88]}, "next_atom_beyond_those_A": 3.8, "Voronoi_volume_A3": 16.2}, "nearest_atom_to_that_site_now_A": 1.65, "Br_to_that_A": 1.65, "over_the_lowest_form_eV": {"r²SCAN": 0.91}}, {"form": "F", "Br": {"height_A": 1.32, "neighbours_A": {"Rh": [2.38, 2.48, 2.53, 2.54, 2.67, 2.71, 2.78, 2.93, 2.96, 3.12]}, "next_atom_beyond_those_A": 3.56, "Voronoi_volume_A3": 15.0, "from_the_nearest_Rh_site_A": 0.19, "Bader_charge_e": -0.2}, "emptiest_Rh_site_before_it_was_emptied": {"height_A": 1.22, "neighbours_A": {"Rh": [2.37, 2.59, 2.59, 2.6, 2.61, 2.64, 2.64, 2.79, 2.83, 2.83]}, "next_atom_beyond_those_A": 3.64, "Voronoi_volume_A3": 14.4}, "nearest_atom_to_that_site_now_A": 2.11, "Br_to_that_A": 3.64, "over_the_lowest_form_eV": {"r²SCAN": 1.18}}, {"form": "G", "Br": {"height_A": 0.36, "neighbours_A": {"Rh": [2.28, 2.37, 2.43, 2.43, 2.54, 2.67]}, "next_atom_beyond_those_A": 3.07, "Voronoi_volume_A3": 15.5, "from_the_nearest_Rh_site_A": 2.05, "Bader_charge_e": -0.18}, "emptiest_Rh_site_before_it_was_emptied": {"height_A": 1.22, "neighbours_A": {"Rh": [2.37, 2.59, 2.59, 2.6, 2.61, 2.64, 2.64, 2.79, 2.83, 2.83]}, "next_atom_beyond_those_A": 3.64, "Voronoi_volume_A3": 14.4}, "nearest_atom_to_that_site_now_A": 2.12, "Br_to_that_A": 2.12, "over_the_lowest_form_eV": {"r²SCAN": 1.33}}], "lowest_form_over_the_lowest_state_of_Br_here_eV": {"r²SCAN": 0.06, "PBEsol": 0.31, "RPBE": 0.05}, "main_hops": [{"hop": 1, "between_forms": ["F", "one that isn't listed"], "atoms_that_move_A": [["Rh", 2.66], ["Br", 1.22]], "Br_at_the_top": {"height_A": 1.26, "neighbours_A": {"Rh": [2.4, 2.43, 2.46, 2.54, 2.62, 2.62]}, "next_atom_beyond_those_A": 3.0, "Voronoi_volume_A3": 15.2, "Bader_charge_e": -0.19}, "top_over_the_lowest_form_eV": {"r²SCAN": 1.45}}, {"hop": 2, "between_forms": ["one that isn't listed", "one that isn't listed"], "atoms_that_move_A": [["Rh", 2.4], ["Br", 1.16]], "Br_at_the_top": {"height_A": 1.23, "neighbours_A": {"Rh": [2.45, 2.46, 2.5, 2.52, 2.54]}, "next_atom_beyond_those_A": 2.93, "Voronoi_volume_A3": 16.3, "Bader_charge_e": -0.19}, "top_over_the_lowest_form_eV": {"r²SCAN": 1.49}}, {"hop": 3, "between_forms": ["F", "G"], "atoms_that_move_A": [["Br", 2.01]], "Br_at_the_top": {"height_A": 0.75, "neighbours_A": {"Rh": [2.32, 2.33, 2.34, 2.4]}, "next_atom_beyond_those_A": 3.06, "Voronoi_volume_A3": 16.3, "Bader_charge_e": -0.18}, "top_over_its_two_ends_eV": {"r²SCAN": [0.31, 0.15]}, "top_over_the_lowest_form_eV": {"r²SCAN": 1.49}}, {"hop": 4, "between_forms": ["E", "one that isn't listed"], "atoms_that_move_A": [["Rh", 2.81], ["Br", 1.42]], "Br_at_the_top": {"height_A": 0.47, "neighbours_A": {"Rh": [2.41, 2.54, 2.6, 2.71, 2.86, 2.86, 3.04, 3.08]}, "next_atom_beyond_those_A": 3.21, "Voronoi_volume_A3": 17.5, "Bader_charge_e": -0.23}, "top_over_the_lowest_form_eV": {"r²SCAN": 1.87}}, {"hop": 5, "between_forms": ["E", "B"], "atoms_that_move_A": [["Rh", 3.07], ["Br", 1.34]], "Br_at_the_top": {"height_A": 0.64, "neighbours_A": {"Rh": [2.48, 2.5, 2.53, 2.68]}, "next_atom_beyond_those_A": 3.01, "Voronoi_volume_A3": 19.4, "Bader_charge_e": -0.22}, "top_over_its_two_ends_eV": {"r²SCAN": [0.99, 1.57]}, "top_over_the_lowest_form_eV": {"r²SCAN": 1.9}}, {"hop": 6, "between_forms": ["C", "one that isn't listed"], "atoms_that_move_A": [["Rh", 2.4]], "Rh_at_the_top": {"height_A": 2.02, "neighbours_A": {"Rh": [2.41, 2.47, 2.61, 2.65, 2.73, 2.87], "Br": [2.43]}, "next_atom_beyond_those_A": 3.16, "Voronoi_volume_A3": 16.2, "Bader_charge_e": 0.05}, "top_over_the_lowest_form_eV": {"r²SCAN": 1.91}}, {"hop": 7, "between_forms": ["D", "C"], "atoms_that_move_A": [["Rh", 2.81], ["Rh", 1.71], ["Br", 0.93]], "Br_at_the_top": {"height_A": 1.19, "neighbours_A": {"Rh": [2.38, 2.46, 2.46, 2.52, 2.6, 2.73, 2.81]}, "next_atom_beyond_those_A": 3.14, "Voronoi_volume_A3": 15.3, "Bader_charge_e": -0.22}, "top_over_its_two_ends_eV": {"r²SCAN": [1.12, 1.53]}, "top_over_the_lowest_form_eV": {"r²SCAN": 1.99}}], "lowest_route_along_[001]": {"hops_in_a_repeat": 10, "repeat_A": {"[001]": 3.8, "[1-20]": 0.0}, "highest_hop": 3, "migration_barrier_eV": {"r²SCAN": 1.49, "PBEsol": 1.5, "RPBE": 1.39}}, "lowest_route_along_[1-20]": {"hops_in_a_repeat": 18, "repeat_A": {"[001]": 1.9, "[1-20]": 4.25}, "highest_hop": 7, "migration_barrier_eV": {"r²SCAN": 1.99, "PBEsol": 2.04, "RPBE": 1.88}}}, {"defect": "Br as an interstitial, or on a site beside an interstitial Rh atom", "searched": {"PET-MAD": {"starts": 161, "forms": 46, "paths": 627}, "r²SCAN": {"forms": 11, "paths": 6, "further_tops_looked_at": 12}}, "forms": [{"form": "A", "Br": {"height_A": 0.02, "neighbours_A": {"Rh": [2.47, 2.5, 2.59, 2.61, 2.62]}, "next_atom_beyond_those_A": 2.9, "Voronoi_volume_A3": 16.4, "from_the_nearest_Rh_site_A": 0.59, "Bader_charge_e": -0.2}, "Rh_atom_farthest_off_a_site": {"height_A": 0.08, "neighbours_A": {"Rh": [2.46, 2.47, 2.47, 2.48, 2.48, 2.48, 2.87, 2.88, 2.96, 3.08], "Br": [2.62]}, "next_atom_beyond_those_A": 3.93, "Voronoi_volume_A3": 13.1, "from_the_nearest_Rh_site_A": 2.05}, "Br_to_that_A": 2.62, "host_atoms_well_off_their_sites": 1, "over_the_lowest_form_eV": {"r²SCAN": 0.0}}, {"form": "B", "Br": {"height_A": 1.09, "neighbours_A": {"Rh": [2.41, 2.41, 2.52, 2.53, 2.56, 2.58]}, "next_atom_beyond_those_A": 2.91, "Voronoi_volume_A3": 15.0, "from_the_nearest_Rh_site_A": 0.58, "Bader_charge_e": -0.19}, "Rh_atom_farthest_off_a_site": {"height_A": 0.26, "neighbours_A": {"Rh": [2.34, 2.49, 2.5, 2.54, 2.56, 2.61, 2.79, 2.83, 2.89], "Br": [2.53]}, "next_atom_beyond_those_A": 3.36, "Voronoi_volume_A3": 13.2, "from_the_nearest_Rh_site_A": 2.0}, "Br_to_that_A": 2.53, "host_atoms_well_off_their_sites": 1, "over_the_lowest_form_eV": {"r²SCAN": 0.02}}, {"form": "C", "Br": {"height_A": 1.18, "neighbours_A": {"Rh": [2.37, 2.51, 2.56, 2.57, 2.63, 2.81, 2.82, 2.92]}, "next_atom_beyond_those_A": 3.22, "Voronoi_volume_A3": 15.9, "from_the_nearest_Rh_site_A": 0.31, "Bader_charge_e": -0.19}, "Rh_atom_farthest_off_a_site": {"height_A": 0.06, "neighbours_A": {"Rh": [2.36, 2.37, 2.5, 2.5, 2.53, 2.53, 2.54, 2.67, 2.67]}, "next_atom_beyond_those_A": 3.15, "Voronoi_volume_A3": 12.6, "from_the_nearest_Rh_site_A": 2.05}, "Br_to_that_A": 3.96, "host_atoms_well_off_their_sites": 1, "over_the_lowest_form_eV": {"r²SCAN": 0.07}}, {"form": "D", "Br": {"height_A": 1.01, "neighbours_A": {"Rh": [2.41, 2.41, 2.53, 2.55, 2.55, 2.56]}, "next_atom_beyond_those_A": 2.91, "Voronoi_volume_A3": 15.0, "from_the_nearest_Rh_site_A": 0.56, "Bader_charge_e": -0.19}, "Rh_atom_farthest_off_a_site": {"height_A": 0.14, "neighbours_A": {"Rh": [2.34, 2.48, 2.49, 2.54, 2.56, 2.59, 2.79, 2.81, 2.95], "Br": [2.56]}, "next_atom_beyond_those_A": 3.29, "Voronoi_volume_A3": 13.2, "from_the_nearest_Rh_site_A": 1.99}, "Br_to_that_A": 2.56, "host_atoms_well_off_their_sites": 1, "over_the_lowest_form_eV": {"r²SCAN": 0.08}}, {"form": "E", "Br": {"height_A": 0.06, "neighbours_A": {"Rh": [2.33, 2.33, 2.48, 2.48, 2.51, 2.51, 2.54]}, "next_atom_beyond_those_A": 2.86, "Voronoi_volume_A3": 12.8, "from_the_nearest_Rh_site_A": 2.09, "Bader_charge_e": -0.21}, "over_the_lowest_form_eV": {"r²SCAN": 0.17}}, {"form": "F", "Br": {"height_A": 0.04, "neighbours_A": {"Rh": [2.28, 2.34, 2.34, 2.42, 2.44]}, "next_atom_beyond_those_A": 2.78, "Voronoi_volume_A3": 14.6, "from_the_nearest_Rh_site_A": 1.2, "Bader_charge_e": -0.13}, "host_atoms_well_off_their_sites": 1, "over_the_lowest_form_eV": {"r²SCAN": 0.49}}], "lowest_form_over_the_lowest_state_of_Br_here_eV": {"r²SCAN": 1.03, "PBEsol": 1.14, "RPBE": 0.93}, "main_hops": [{"hop": 1, "between_forms": ["A", "E"], "atoms_that_move_A": [["Br", 2.13], ["Rh", 1.9]], "Br_at_the_top": {"height_A": 0.05, "neighbours_A": {"Rh": [2.29, 2.29, 2.42, 2.42, 2.44]}, "next_atom_beyond_those_A": 2.88, "Voronoi_volume_A3": 13.4, "Bader_charge_e": -0.18}, "top_over_its_two_ends_eV": {"r²SCAN": [0.3, 0.13]}, "top_over_the_lowest_form_eV": {"r²SCAN": 0.3}}, {"hop": 2, "between_forms": ["A", "E"], "atoms_that_move_A": [["Br", 2.48], ["Rh", 1.9]], "Br_at_the_top": {"height_A": 0.05, "neighbours_A": {"Rh": [2.29, 2.29, 2.42, 2.42, 2.44]}, "next_atom_beyond_those_A": 2.88, "Voronoi_volume_A3": 13.4, "Bader_charge_e": -0.18}, "top_over_its_two_ends_eV": {"r²SCAN": [0.3, 0.13]}, "top_over_the_lowest_form_eV": {"r²SCAN": 0.3}}, {"hop": 3, "between_forms": ["B", "C"], "atoms_that_move_A": [["Rh", 2.61], ["Rh", 2.31]], "Rh_at_the_top": {"height_A": 0.09, "neighbours_A": {"Rh": [2.33, 2.36, 2.38, 2.53], "Br": [2.51]}, "next_atom_beyond_those_A": 2.9, "Voronoi_volume_A3": 15.3, "Bader_charge_e": 0.1}, "top_over_its_two_ends_eV": {"r²SCAN": [1.14, 1.1]}, "top_over_the_lowest_form_eV": {"r²SCAN": 1.16}}, {"hop": 4, "between_forms": ["C", "F"], "atoms_that_move_A": [["Rh", 2.75], ["Br", 2.52], ["Rh", 2.47], ["Rh", 0.93]], "Br_at_the_top": {"height_A": 0.69, "neighbours_A": {"Rh": [2.3, 2.31, 2.37, 2.4, 2.51]}, "next_atom_beyond_those_A": 2.99, "Voronoi_volume_A3": 15.1, "Bader_charge_e": -0.15}, "top_over_its_two_ends_eV": {"r²SCAN": [1.15, 0.73]}, "top_over_the_lowest_form_eV": {"r²SCAN": 1.21}}], "lowest_route_along_[001]": {"hops_in_a_repeat": 2, "repeat_A": {"[001]": 3.8, "[1-20]": 0.0}, "highest_hop": 2, "migration_barrier_eV": {"r²SCAN": 0.3, "PBEsol": 0.28, "RPBE": 0.33}}, "lowest_route_along_[1-20]": {"hops_in_a_repeat": 5, "repeat_A": {"[001]": 1.9, "[1-20]": 4.25}, "highest_hop": 4, "migration_barrier_eV": {"r²SCAN": 1.21, "PBEsol": 1.45, "RPBE": 1.19}}}], "result": {"in the perfect crystal": {"carried_in_r²SCAN_by": "Br in place of Rh, with one Rh vacancy", "activation_energy_eV": {"r²SCAN": 2.88, "PBEsol": 3.32, "RPBE": 2.72}}, "along [001]": {"carried_in_r²SCAN_by": "Br as an interstitial, or on a site beside an interstitial Rh atom", "activation_energy_eV": {"r²SCAN": 1.33, "PBEsol": 1.42, "RPBE": 1.26}}, "along [1-20]": {"carried_in_r²SCAN_by": "Br in place of Rh, with one Rh vacancy", "activation_energy_eV": {"r²SCAN": 2.05, "PBEsol": 2.34, "RPBE": 1.92}}, "segregation_energy_eV_negative_if_bound": {"r²SCAN": -1.49, "PBEsol": -1.48, "RPBE": -1.33}, "easiest_top_over_the_lowest_state_in_the_perfect_crystal_eV": {"r²SCAN": -0.16, "PBEsol": -0.06, "RPBE": -0.08}, "easiest_direction_less_the_perfect_crystal_eV": {"r²SCAN": -1.55, "PBEsol": -1.91, "RPBE": -1.46}, "agreement": "The methods agree on the sign. In r²SCAN, PBEsol and RPBE the activation energy is lower along the boundary. They span 0.45 eV, or 24% of the largest.", "with_the_segregation_energy_counted": {"about": "That difference plus the segregation energy is the change in the activation energy of the flux of Br, while it's dilute and in equilibrium with the perfect crystal. A strongly bound one soon fills its sites, and then gains less.", "easiest_direction_less_the_perfect_crystal_eV": {"r²SCAN": -3.05, "PBEsol": -3.38, "RPBE": -2.8}, "agreement": "The methods agree on the sign. In r²SCAN, PBEsol and RPBE that flux has a lower activation energy along the boundary. They span 0.58 eV, or 17% of the largest."}, "log10_rates": {"about": "The common logarithm of (kT/h) exp(−E/kT), per second, with that activation energy as E. The prefactor is assumed, and entropies and correlation are left out, so it may be off by a few powers of ten.", "at_100_C": {"easiest direction": {"r²SCAN": -5.1, "PBEsol": -6.3, "RPBE": -4.1, "spread": 2.2}, "perfect crystal": {"r²SCAN": -26.0, "PBEsol": -31.9, "RPBE": -23.8, "spread": 8.1}}, "at_400_C": {"easiest direction": {"r²SCAN": 3.2, "PBEsol": 2.5, "RPBE": 3.7, "spread": 1.2}, "perfect crystal": {"r²SCAN": -8.4, "PBEsol": -11.7, "RPBE": -7.2, "spread": 4.5}}}}, "structures": {"of": "Br as an interstitial, or on a site beside an interstitial Rh atom, at the boundary, relaxed in r²SCAN", "cell_A": [[9.5016, -4.2492, 0.0], [0.0, 8.4984, 0.0], [0.0, 0.0, 26.248]], "boundary_at_z_A": 13.12, "symbols": "Rh Rh Rh Rh Rh Rh Rh Rh Rh Rh Rh Rh Rh Rh Rh Rh Rh Rh Rh Rh Rh Rh Rh Rh Rh Rh Rh Rh Rh Rh Rh Rh Rh Rh Rh Rh Rh Rh Rh Rh Rh Rh Rh Rh Rh Rh Rh Rh Rh Rh Rh Rh Rh Rh Rh Rh Rh Rh Rh Rh Rh Rh Rh Rh Rh Rh Rh Rh Rh Rh Rh Rh Rh Rh Rh Rh Rh Rh Rh Rh Rh Rh Rh Rh Rh Rh Rh Rh Rh Rh Rh Rh Rh Rh Rh Rh Rh Rh Rh Rh Rh Rh Rh Rh Rh Rh Rh Rh Rh Rh Rh Rh Rh Rh Rh Rh Rh Rh Rh Rh Rh Rh Rh Rh Rh Rh Rh Rh Rh Rh Rh Rh Rh Rh Rh Rh Rh Rh Rh Rh Rh Rh Rh Rh Rh Rh Rh Rh Rh Rh Br", "lowest_form_A": [[0.95, 2.61, 1.15], [2.85, 0.88, 1.79], [2.85, 0.83, 24.38], [0.95, 2.54, 25.02], [0.95, 0.02, 26.21], [4.75, 2.61, 1.15], [6.65, 0.88, 1.79], [6.65, 0.83, 24.38], [4.75, 2.54, 25.02], [4.75, 0.02, 26.21], [2.85, 6.86, 1.15], [4.75, 5.13, 1.79], [4.75, 5.08, 24.38], [2.85, 6.79, 25.02], [2.85, 4.27, 26.21], [8.55, 2.61, 1.15], [10.45, 0.88, 1.79], [10.45, 0.83, 24.38], [8.55, 2.54, 25.02], [8.55, 0.02, 26.21], [6.65, 6.86, 1.15], [8.55, 5.13, 1.79], [8.55, 5.08, 24.38], [6.65, 6.79, 25.02], [6.65, 4.27, 26.21], [-0.95, 3.43, 2.68], [0.95, 1.7, 3.56], [2.85, 0.02, 4.36], [-0.95, 2.56, 5.22], [0.95, 0.87, 6.08], [0.95, 3.43, 6.86], [2.85, 1.73, 7.74], [0.96, 0.03, 8.61], [0.94, 2.58, 9.39], [2.85, 0.88, 10.31], [-1.01, 3.43, 11.18], [0.7, 1.72, 11.85], [0.93, 4.18, 13.08], [0.76, 1.69, 14.34], [-1.0, 3.38, 14.99], [2.85, 0.84, 15.88], [0.93, 2.54, 16.79], [-0.94, 4.22, 17.58], [2.85, 1.68, 18.43], [0.95, 3.38, 19.3], [0.95, 0.81, 20.08], [-0.95, 2.51, 20.95], [0.95, 4.21, 21.82], [0.95, 1.64, 22.6], [-0.95, 3.38, 23.49], [2.85, 3.43, 2.68], [4.75, 1.7, 3.56], [6.65, 0.02, 4.36], [2.85, 2.56, 5.22], [4.75, 0.87, 6.09], [4.75, 3.43, 6.86], [6.66, 1.72, 7.74], [4.74, 0.03, 8.61], [4.76, 2.58, 9.39], [6.69, 0.84, 10.24], [2.85, 3.43, 11.02], [4.98, 1.68, 11.85], [4.77, 4.17, 13.08], [4.93, 1.65, 14.33], [2.85, 3.36, 15.14], [6.69, 0.8, 15.91], [4.76, 2.53, 16.78], [2.85, 4.24, 17.6], [6.66, 1.67, 18.42], [4.75, 3.38, 19.3], [4.75, 0.81, 20.08], [2.85, 2.51, 20.95], [4.75, 4.21, 21.82], [4.75, 1.65, 22.61], [2.85, 3.38, 23.49], [0.95, 7.68, 2.68], [2.85, 5.96, 3.55], [4.75, 4.27, 4.35], [0.95, 6.82, 5.21], [2.85, 5.13, 6.06], [2.85, 7.67, 6.88], [4.74, 5.98, 7.74], [2.85, 4.29, 8.57], [2.86, 6.85, 9.44], [4.78, 5.09, 10.28], [0.89, 7.67, 11.18], [2.88, 5.8, 11.85], [2.85, 10.53, 13.04], [2.87, 5.76, 14.32], [0.9, 7.63, 15.0], [4.77, 5.04, 15.89], [2.85, 6.79, 16.72], [0.96, 8.48, 17.56], [4.74, 5.93, 18.42], [2.85, 7.62, 19.28], [2.85, 5.07, 20.1], [0.95, 6.76, 20.95], [2.85, 8.46, 21.81], [2.85, 5.9, 22.61], [0.95, 7.63, 23.49], [6.65, 3.43, 2.68], [8.55, 1.7, 3.56], [10.45, 0.02, 4.35], [6.65, 2.56, 5.22], [8.56, 0.87, 6.08], [8.56, 3.43, 6.88], [10.46, 1.73, 7.75], [8.57, 0.02, 8.58], [8.57, 2.57, 9.42], [10.43, 0.84, 10.29], [6.7, 3.42, 11.18], [8.54, 1.68, 11.89], [8.51, 4.23, 13.1], [8.55, 1.63, 14.28], [6.69, 3.37, 14.98], [10.44, 0.8, 15.87], [8.56, 2.52, 16.74], [6.64, 4.21, 17.58], [10.46, 1.68, 18.42], [8.56, 3.37, 19.29], [8.56, 0.81, 20.08], [6.65, 2.51, 20.95], [8.55, 4.21, 21.81], [8.55, 1.65, 22.61], [6.65, 3.38, 23.49], [4.75, 7.68, 2.68], [6.65, 5.95, 3.56], [8.55, 4.27, 4.36], [4.75, 6.82, 5.21], [6.64, 5.12, 6.08], [6.65, 7.68, 6.88], [8.54, 5.98, 7.74], [6.64, 4.26, 8.58], [6.65, 6.82, 9.41], [8.51, 5.09, 10.24], [4.81, 7.66, 11.15], [6.65, 5.92, 11.89], [6.66, 8.46, 13.1], [6.64, 5.88, 14.28], [4.8, 7.61, 15.02], [8.51, 5.05, 15.91], [6.64, 6.77, 16.75], [4.74, 8.48, 17.56], [8.54, 5.92, 18.42], [6.65, 7.62, 19.29], [6.64, 5.06, 20.08], [4.75, 6.76, 20.95], [6.65, 8.46, 21.81], [6.65, 5.9, 22.61], [4.75, 7.63, 23.49], [2.64, -0.58, 13.1]], "top_of_the_easiest_route_A": [[0.95, 2.61, 1.15], [2.85, 0.88, 1.79], [2.85, 0.83, 24.38], [0.95, 2.54, 25.02], [0.95, 0.02, 26.21], [4.75, 2.61, 1.15], [6.65, 0.88, 1.79], [6.65, 0.83, 24.38], [4.75, 2.54, 25.02], [4.75, 0.02, 26.21], [2.85, 6.86, 1.15], [4.75, 5.13, 1.79], [4.75, 5.08, 24.38], [2.85, 6.79, 25.02], [2.85, 4.27, 26.21], [8.55, 2.61, 1.15], [10.45, 0.88, 1.79], [10.45, 0.83, 24.38], [8.55, 2.54, 25.02], [8.55, 0.02, 26.21], [6.65, 6.86, 1.15], [8.55, 5.13, 1.79], [8.55, 5.08, 24.38], [6.65, 6.79, 25.02], [6.65, 4.27, 26.21], [-0.95, 3.43, 2.68], [0.95, 1.7, 3.56], [2.85, 0.02, 4.35], [-0.95, 2.56, 5.22], [0.96, 0.86, 6.09], [0.95, 3.42, 6.88], [2.85, 1.73, 7.75], [0.95, 0.02, 8.62], [0.94, 2.58, 9.42], [2.84, 0.86, 10.3], [-0.96, 3.42, 11.2], [0.89, 1.71, 11.87], [0.9, 4.2, 13.09], [0.89, 1.67, 14.3], [-0.96, 3.38, 14.97], [2.84, 0.82, 15.86], [0.95, 2.53, 16.75], [-0.96, 4.22, 17.57], [2.86, 1.68, 18.42], [0.95, 3.37, 19.29], [0.96, 0.81, 20.07], [-0.95, 2.51, 20.95], [0.95, 4.21, 21.81], [0.95, 1.65, 22.6], [-0.95, 3.38, 23.49], [2.85, 3.43, 2.68], [4.75, 1.71, 3.55], [6.65, 0.02, 4.35], [2.85, 2.57, 5.21], [4.75, 0.88, 6.06], [4.75, 3.43, 6.88], [6.65, 1.74, 7.74], [4.75, 0.04, 8.56], [4.75, 2.58, 9.42], [6.68, 0.9, 10.27], [2.84, 3.35, 11.2], [4.78, 1.7, 11.88], [4.76, 4.13, 13.1], [4.78, 1.66, 14.29], [2.84, 3.3, 14.97], [6.69, 0.86, 15.9], [4.75, 2.53, 16.74], [2.85, 4.22, 17.54], [6.65, 1.69, 18.42], [4.75, 3.37, 19.29], [4.75, 0.82, 20.11], [2.85, 2.51, 20.95], [4.75, 4.22, 21.81], [4.75, 1.65, 22.62], [2.85, 3.38, 23.49], [0.95, 7.68, 2.68], [2.85, 5.95, 3.56], [4.75, 4.27, 4.36], [0.95, 6.81, 5.22], [2.85, 5.12, 6.1], [2.85, 7.68, 6.88], [4.75, 5.97, 7.76], [2.85, 4.27, 8.63], [2.83, 6.83, 9.41], [4.75, 5.08, 10.32], [0.92, 7.66, 11.19], [2.68, 5.79, 11.84], [2.71, 8.82, 13.07], [2.71, 5.75, 14.34], [0.94, 7.62, 14.96], [4.75, 5.03, 15.85], [2.83, 6.78, 16.76], [0.96, 8.48, 17.54], [4.75, 5.92, 18.4], [2.85, 7.62, 19.29], [2.85, 5.06, 20.07], [0.95, 6.76, 20.95], [2.85, 8.46, 21.82], [2.85, 5.9, 22.6], [0.95, 7.63, 23.49], [6.65, 3.43, 2.68], [8.55, 1.7, 3.56], [10.45, 0.02, 4.36], [6.65, 2.57, 5.21], [8.55, 0.87, 6.08], [8.55, 3.43, 6.88], [10.45, 1.73, 7.75], [8.54, 0.02, 8.59], [8.55, 2.59, 9.42], [10.4, 0.85, 10.26], [6.66, 3.41, 11.22], [8.56, 1.7, 11.88], [8.55, 4.22, 13.09], [8.56, 1.65, 14.29], [6.67, 3.37, 14.95], [10.41, 0.8, 15.9], [8.56, 2.54, 16.74], [6.65, 4.22, 17.54], [10.45, 1.68, 18.42], [8.55, 3.38, 19.28], [8.55, 0.82, 20.08], [6.65, 2.52, 20.95], [8.55, 4.21, 21.81], [8.55, 1.65, 22.6], [6.65, 3.38, 23.49], [4.75, 7.68, 2.68], [6.65, 5.95, 3.56], [8.55, 4.27, 4.36], [4.75, 6.81, 5.22], [6.65, 5.11, 6.1], [6.64, 7.68, 6.86], [8.56, 5.97, 7.75], [6.65, 4.26, 8.63], [6.68, 6.82, 9.38], [8.55, 5.11, 10.29], [4.85, 7.71, 10.95], [6.71, 5.92, 11.88], [6.77, 8.59, 13.08], [6.71, 5.87, 14.3], [4.86, 7.66, 15.22], [8.56, 5.07, 15.88], [6.69, 6.78, 16.78], [4.75, 8.49, 17.61], [8.56, 5.92, 18.42], [6.65, 7.62, 19.3], [6.65, 5.06, 20.07], [4.75, 6.76, 20.95], [6.65, 8.46, 21.82], [6.65, 5.9, 22.6], [4.75, 7.62, 23.49], [4.35, -1.46, 13.08]]}, "notes_on_the_results": {"doubts": ["For Br as an interstitial, or on a site beside an interstitial Rh atom, at the boundary: its highest hop along [1-20] moves 4 atoms at once, by 8.7 Å in all, in a cell only 8.5 Å wide, so its barrier may depend on that width."]}, "run_times": ["search for forms and paths on the learned potential PET-MAD, 27 runs (107 to 151 atoms): 2 to 1,534 s each on 8 vCPUs (AMD EPYC, Intel Xeon).", "search for forms and paths on the learned potential PET-MAD, 2 runs (149 to 151 atoms): 3,634 to 7,848 s each on 16 vCPUs (AMD EPYC).", "force constants on the learned potential PET-MAD, from which DFT's optimiser starts, 23 runs (149 to 151 atoms): 43 to 300 s each on 8 vCPUs (AMD EPYC, Intel Xeon).", "r²SCAN relaxations of forms, paths and saddles in the DFT code, 28 runs (149 to 151 atoms): 9 to 178 s each on one H100.", "r²SCAN single point, with a search for lower electronic states, in the DFT code, 32 runs (107 to 151 atoms): 34 to 93 s each on one H100.", "PBEsol stresses of the perfect crystal, for its lattice, in the DFT code (1 atoms): 6 s on 16 vCPUs (AMD EPYC).", "PBEsol single point, with a search for lower electronic states, in the DFT code, 12 runs (149 to 151 atoms): 26 to 36 s each on one H100.", "RPBE stresses of the perfect crystal, for its lattice, in the DFT code (1 atoms): 5 s on 16 vCPUs (AMD EPYC).", "RPBE single point, with a search for lower electronic states, in the DFT code, 12 runs (149 to 151 atoms): 27 to 40 s each on one H100.", "r²SCAN single point, with a search for lower electronic states, in the DFT code, 2 runs (108 to 150 atoms): 39 to 61 s each on one H200.", "PBEsol single point, with a search for lower electronic states, in the DFT code (150 atoms): 33 s on one H200.", "RPBE single point, with a search for lower electronic states, in the DFT code (150 atoms): 27 s on one H200.", "r²SCAN relaxations of forms, paths and saddles in the DFT code, 5 runs (107 to 108 atoms): 340 to 1,053 s each on 8 vCPUs (AMD EPYC 9755).", "PBEsol single point, with a search for lower electronic states, in the DFT code, 4 runs (107 to 108 atoms): 139 to 431 s each on 8 vCPUs (AMD EPYC, AMD EPYC 9755).", "RPBE single point, with a search for lower electronic states, in the DFT code, 4 runs (107 to 108 atoms): 259 to 418 s each on 8 vCPUs (AMD EPYC, AMD EPYC 9755)."]}